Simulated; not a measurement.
{"formula": "C15H13F", "space_group": "Cc", "property": "point defect", "of": {"defect": "Cl on F's site"}, "method": {"name": "r²SCAN+rVV10 supercell at one k-point, searched from several starting structures in PBEsol, corrected for its size, and set against HSE06's band edges", "program": "VASP 6.6.1, with our DFT code for the band edges and the permittivity, and pydefect 0.10.1 for the correction"}, "notes": ["Charges from +2 to −2 were calculated, in a supercell of 116 atoms whose images lie 9.4 Å apart. There, at one mean-value k-point, away from Γ, VASP relaxed 14 defect structures with PBEsol, and then, with r²SCAN+rVV10, the best at each charge that the defect held. A relaxation stops, often at its first step in the second functional, once it is predicted to gain under 4 meV more in the first or 8 meV in the second, and that gain is counted. One that runs out of steps may have up to 50 meV left. The size correction (after Kumagai and Oba) uses a static permittivity of 2.8 to 3.3 by axis.", "An electron that might trap itself beside it wasn't sought. Only the nearest neighbours are listed, so longer bonds may be left out.", "The remaining notes are on the crystal's structure and ground state.", "In a crystal of molecules, the gap in r²SCAN+rVV10 was typically 35 to 45% narrower than by G₀W₀ in our tests."], "caution": "Some of these results are doubtful; see the notes after them.", "structure": {"cell": {"a": 7.68, "b": 17.236, "c": 8.01, "beta": 92.86}, "sites": [["C", "4a", 0, 0.0322, 0], ["C", "4a", 0.0069, 0.2703, 0.5576], ["C", "4a", 0.0523, 0.0901, 0.1128], ["C", "4a", 0.1819, 0.2661, 0.5575], ["C", "4a", 0.2371, 0.1378, 0.7001], ["C", "4a", 0.2416, 0.3942, 0.4235], ["C", "4a", 0.2718, 0.1904, 0.5732], ["C", "4a", 0.291, 0.3361, 0.5386], ["C", "4a", 0.3241, 0.0671, 0.7116], ["C", "4a", 0.3456, 0.4591, 0.4036], ["C", "4a", 0.3718, 0.291, 0.0524], ["C", "4a", 0.3987, 0.1708, 0.4608], ["C", "4a", 0.4499, 0.3443, 0.6307], ["C", "4a", 0.4456, 0.0472, 0.596], ["C", "4a", 0.4832, 0.0997, 0.4706], ["H", "4a", 0.0118, 0.5084, 0.1038], ["H", "4a", 0.0791, 0.4145, 0.8805], ["H", "4a", 0.0804, 0.0188, 0.4859], ["H", "4a", 0.1743, 0.0848, 0.1859], ["H", "4a", 0.1223, 0.3877, 0.3472], ["H", "4a", 0.1433, 0.1525, 0.792], ["H", "4a", 0.2793, 0.2795, 0.9469], ["H", "4a", 0.2969, 0.2904, 0.1651], ["H", "4a", 0.2977, 0.028, 0.813], ["H", "4a", 0.3077, 0.5024, 0.3105], ["H", "4a", 0.4306, 0.212, 0.3648], ["H", "4a", 0.4273, 0.3485, 0.0385], ["H", "4a", 0.4933, 0.2989, 0.717], ["F", "4a", 0.4316, 0.1583, 0.058]], "relaxed_in": "r²SCAN+rVV10", "starting_structure": "a measured one from the Crystallography Open Database"}, "values": {"stable_charges": null, "transition_levels": null, "formation_energy_with_fermi_level_at_valence_band_top_eV": null, "formation_energy_with_fermi_level_in_mid_gap_eV": null}, "ground_state": {"method": "r²SCAN+rVV10", "program": "our DFT code", "energy_above_hull_meV_per_atom": 170, "magnetic_order": "none"}, "notes_on_the_results": {"notes": ["The band edges are HSE06's, by our DFT code, 4.2 eV apart. Aligned by the mean electrostatic potential, HSE06's valence-band top lies 0.38 eV below r²SCAN+rVV10's, and its conduction-band bottom 0.39 eV above r²SCAN+rVV10's, whose gap is 3.45 eV with the supercell's settings. Unless it is said below, a deep level stays put while those edges move, so its depth changes by that edge's shift.", "The defect's levels aren't settled, since at a charge of +2 the whole cell rearranged. Started from the same rearrangement, the perfect supercell gains nothing that matters in PBEsol, so the rearrangement is the defect's own, and reaches too far for this cell.", "The study goes on without counting those runs of the defect, so none of the numbers below is settled. That leaves no calculated state at a charge of +2, though one there may be stable. It may lie far lower, so any formation energy below may be far too high, and any charge beyond those that were calculated is a guess. The states that are counted give no level in the gap.", "At a charge of 0, it has 1 C at 1.74 Å, where F had 1 C at 1.36 Å, and lies 0.3 Å off the site.", "Formation energy, not settled: 0.12 eV with the Fermi level in mid-gap (0.12 eV at the valence-band top and 0.12 eV at the conduction-band bottom), with chemical potentials, counted from the elements at 0 K, of −1.20 eV for Cl and −3.03 eV for F, in equilibrium with elemental C, Cl₂ gas at 1000 K and 1 bar, solid CH₄ from the Materials Project and solid HF from our own calculations. By these energies the crystal can't form from F₂ and H₂ at 1000 K and 1 bar (−1.09 eV for F and −0.71 eV for H), so, of the growths that its competing phases allow, the one that needs the least of those gases is taken, whether or not it is the best. These energies put the crystal 170 meV per atom above its competing phases of other formulas, so it is taken as level with them, which narrows the chemical potentials' range or fixes them.", "At a charge of +2 at least one starting structure didn't settle, or rearranged the whole cell, and is left out.", "The remaining notes are on the crystal's structure and ground state.", "Its volume ends 6% smaller than in the measured structure from which it began. The calculation leaves out thermal and zero-point expansion."], "on_the_method": {"known_error": "This sort of defect wasn't checked systematically, but donors' levels deeper than 0.1 eV were 0.4 eV from measured ones on average, and anion vacancies' 0.6 eV; formation energies were 0.5 eV off for Schottky and Frenkel pairs, nearly all in halides, and a like calculation of neutral oxygen vacancies was 0.8 eV off."}}, "run_times": {"this_property": ["Our DFT code, r²SCAN single point, 2 runs (58 atoms): 8 s (3×3×3 k-mesh) and 33 s (90 k-points) on 16 vCPUs.", "Our DFT code, r²SCAN single point with band energies, 3 runs (58 atoms): from 10 s (36 k-points, bands at 4 k-points) to 32 s (3×3×3 k-mesh, bands at 65 k-points) on 16 vCPUs (AMD EPYC), summing to 56 s.", "Our DFT code, HSE06 single point with band energies (58 atoms, 12 k-points, bands at 2 k-points): 2.3 min on 16 vCPUs (AMD EPYC).", "Our DFT code, r²SCAN DFPT Γ-point phonons, permittivity and Born charges with their ground state (58 atoms, 3×3×3 k-mesh, further k-points of its own for the field's response): 3.0 min on 16 vCPUs (AMD EPYC).", "pydefect, finite-size charge corrections, 11 runs: 2 to 4 s each on 4 vCPUs (Intel Xeon), summing to 27 s.", "Its runs, timed or not, include those on the perfect crystal, and any on an element, but not those behind its hull of competing phases."]}}